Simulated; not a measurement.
{"property": "XPS core-level shifts at a defect", "host": "β-Si₃N₄", "formula": "Si3N4", "space_group": "P6_3/m", "defect": "O on a site of N next to an interstitial O", "symbol": "O_N–O_i(-1)", "charge": -1, "series": ["Core-level shifts of O in β-Si₃N₄", "Core-level shifts of the host's atoms around a guest on a site of N next to an interstitial O in β-Si₃N₄"], "method": "Every value is calculated by DFT, and not measured, in the plane-wave PAW program VASP 6.6.1. The cell has 168 sites, on a lattice from r²SCAN in our DFT code, with one mean-value k-point, a cutoff of 410 eV and the PAW files N, O and Si_GW. The start is the lowest state of this charge in an earlier search of many sites, shapes and spins, in r²SCAN and HSE06. Its relaxation is in the meta-GGA r²SCAN, as a closed shell. That state's bonds, charges and core levels are used to choose at most three atoms, within 5.5 Å of the defect. On that structure, r²SCAN, the screened hybrid HSE06 and the GGA PBEsol give each one's binding energy as the difference of two total energies (ΔSCF), without and with a whole core hole. Its electron leaves the cell, the valence electrons relax, and the atoms and the other core electrons are held. The hole has no spin, and there is no spin–orbit coupling. Such an energy holds a constant of the PAW file, so only its shift is given, from a reference in the same supercell. Our own code aligns each cell with the perfect one by its far atoms' core levels, and takes out the potential of a charged defect's images, as Kumagai and Oba's point charges (Phys. Rev. B 89, 195205) in the crystal's calculated static permittivity. Bader charges are from critic2, with the smooth valence density summed in the whole density's basins, so they can differ from all-electron ones. The warm-ups start from neutral atoms' density, which in a charged cell draws a harmless warning from VASP's mixer (BRMIX).", "definitions": "A positive shift is to a higher binding energy. It's that between two peaks of one sample, with one Fermi level, in the limit of few defects. A defect that moves the Fermi level also moves all the peaks together, which isn't counted. A charged defect's own potential is counted, with no screening by free carriers or by a nearby defect of the other sign. The initial-state part is from the Kohn–Sham core level in the ground state, and the screening part is the rest, which is negative where the electrons screen the hole better than at the reference. The final state is the one that an SCF with a closed shell reached, and there are no satellites, widths or intensities. Few atoms lie beside a dilute defect, so a shift doesn't show that its peak could be seen. A small v is a vacancy.", "lab_check": "This method missed its lab check, whose mark was a mean miss of 25%. On 36 shifts of a host's atom with one or two known bonds changed, r²SCAN's mean miss was 0.63 eV, or 56% of the measured shifts' mean size (59% in HSE06 and 52% in PBEsol). Of the 34 that were measured at 0.3 eV or more, it gave 33 the right sign and 1 almost no shift, but it gave the smaller shift of Si–H in silicon the wrong sign. All are lines of O, C, Si, Ge or As, so no metal's line was checked, and none was measured at a lone defect in a bulk crystal. They are of the same bond at a surface, at an interface or in a film, where its strain, screening and charge differ. Our shift was too large in 13 of the 14 where our defect was charged (mostly O–H), and too small in 15 of the 22 where it was neutral. On 6 shifts between two forms of a guest, mostly in heavily doped or implanted samples, r²SCAN's mean miss was 2.55 eV (89%), with every sign right. Most of that miss is from two shifts in SiO₂ between forms of opposite charge, which it made about 2.5 times too large.", "known_error": "In our tests in r²SCAN, a cell about twice as large moved 35 shifts at 16 charged defects by a mean 0.02 eV (1.5% of their mean size) and at most 0.08, and 12 shifts at 6 neutral ones by a mean 0.04 eV (6%) and at most 0.15, at a deep defect in silicon. A cutoff of 600 eV with harder PAW files for the light elements moved 20 shifts by a mean 0.01 eV (0.7%). Like atoms' core levels in the perfect cells differ by up to 0.04 eV, and mostly by under 0.01, so a shift of under 0.1 eV means little. Searching 61 defects again, with three times the random moves, found a lower state at 7 of their 183 stable charges (4%).", "notes": ["In our tests on a few gas molecules, the frozen core of this PAW file for Si made Si 2p shifts about 10% larger than all-electron ΔSCF's in PySCF with bonds to F or Cl, and about 20% with bonds to O."], "lines": [{"line": "O 1s", "atom": "O2", "which": "the defect's own O", "neighbours_in_r²SCAN": "2 Si at 1.61 to 1.93 Å", "Bader_charge_in_r²SCAN_e": -1.62, "against": "the line of O_N(+1) in the same crystal", "shift_eV": {"r²SCAN": -4.84, "HSE06": -4.88, "PBEsol": -4.63}, "agreement_between_methods": "The three methods agree on the sign. They span 0.25 eV, or 5% of their mean size.", "parts_in_r²SCAN_eV": {"initial_state": -4.82, "screening": -0.02}, "alignment_and_images_included_in_r²SCAN_eV": -0.78, "reference_sites_in_r²SCAN": [{"neighbours": "3 Si at 1.80 Å", "Bader_charge_e": -1.69}]}, {"line": "O 1s", "atom": "O3", "which": "the defect's own O", "neighbours_in_r²SCAN": "2 Si at 1.64 Å", "Bader_charge_in_r²SCAN_e": -1.64, "against": "the line of O_N(+1) in the same crystal", "shift_eV": {"r²SCAN": -2.77, "HSE06": -2.8, "PBEsol": -2.68}, "agreement_between_methods": "The three methods agree on the sign. They span 0.12 eV, or 4% of their mean size.", "parts_in_r²SCAN_eV": {"initial_state": -3.1, "screening": 0.33}, "alignment_and_images_included_in_r²SCAN_eV": -0.78, "reference_sites_in_r²SCAN": [{"neighbours": "3 Si at 1.80 Å", "Bader_charge_e": -1.69}]}, {"line": "Si 2p", "atom": "Si1", "which": "part of the defect itself, on no site of Si's own or sharing one", "neighbours_in_r²SCAN": "1 O at 1.61 Å and 3 N at 1.73 to 1.75 Å", "Bader_charge_in_r²SCAN_e": 3.1, "against": "the line of Si in the perfect crystal", "shift_eV": {"r²SCAN": -0.84, "HSE06": -0.86, "PBEsol": -0.84}, "agreement_between_methods": "The three methods agree on the sign. They span 0.02 eV, or 2% of their mean size.", "parts_in_r²SCAN_eV": {"initial_state": -0.92, "screening": 0.08}, "alignment_and_images_included_in_r²SCAN_eV": -0.36, "reference_sites_in_r²SCAN": [{"neighbours": "4 N at 1.73 to 1.74 Å", "Bader_charge_e": 3.08}]}], "structure_in_r²SCAN": {"shape": "One Si lies between the sites, with 1 O at 1.61 Å and 3 N at 1.73 to 1.75 Å. One O lies between the sites, with 2 Si at 1.61 to 1.93 Å. One O lies on a 3-fold site of N, with 2 Si at 1.64 Å. A 4-fold site of Si is empty, 1.23 Å from the Si, 2.83 Å from the O and 1.93 Å from the O. The site of N that holds O is of kind 2 of 2, which has 3 Si at 1.73 Å in the perfect crystal.", "largest_force_eV_per_Å": 0.02, "triplet_above_the_closed_shell_at_this_structure_and_k_point_eV": 5.3, "nearest_and_most_shifted_atoms": {"columns": "atom, x, y and z (Å from the defect's middle), Bader charge (e), and initial-state shift (eV; N 1s, O 1s and Si 2p) from its own site in the perfect crystal, or for one of the defect's own atoms from its reference", "rows": ["Si1 -0.571 0.397 -0.001 +3.10 -0.92", "O2 -1.916 1.273 0.000 -1.62 -4.82", "O3 2.012 -1.421 0.001 -1.64 -3.10", "Si4 1.665 -3.026 0.000 +3.12 -0.16", "Si5 3.455 -0.633 0.001 +3.12 -0.14", "N6 -0.988 -1.280 -0.002 -2.31 -0.50", "N7 0.342 0.786 -1.448 -2.31 -0.66", "N8 0.342 0.785 1.445 -2.31 -0.66", "Si9 -2.094 3.198 0.001 +3.10 -0.25", "N10 -0.339 3.115 -0.001 -2.30 -0.78", "N11 -4.493 1.114 0.000 -2.29 -0.54", "N12 -3.005 3.084 -1.494 -2.30 -0.69", "N13 -3.007 3.084 1.495 -2.30 -0.68", "N14 3.224 -3.778 -0.001 -2.32 -0.42", "N15 4.286 -1.060 1.460 -2.32 -0.36", "N16 4.287 -1.060 -1.457 -2.32 -0.36", "Si17 0.337 2.523 1.481 +3.08 -0.54", "N18 -1.952 5.157 0.001 -2.26 -0.90"]}, "references": {"O_N(+1)": "One O lies on a 3-fold site of N, with 3 Si at 1.80 Å. The site of N that holds O is of kind 2 of 2, which has 3 Si at 1.73 Å in the perfect crystal."}, "primitive_cell_Å": ["0.0000 0.0000 -2.9061", "3.8027 -6.5865 0.0000", "-7.6055 0.0000 0.0000"], "supercell_matrix": [[0, 2, 1], [0, 1, -1], [-4, -1, 0]], "nearest_image_Å": 13.2}, "run_times": ["r²SCAN relaxation in VASP, with core levels and a triplet's single point, 2 runs (168 to 169 atoms): 621 to 800 s each on 16 vCPUs (AMD EPYC).", "r²SCAN relaxation of the perfect cell in VASP, with core levels and Bader charges (168 atoms): 447 s on 16 vCPUs (AMD EPYC).", "r²SCAN single point in VASP, and its Bader charges in critic2, 3 runs (168 to 169 atoms): 173 to 279 s each on 16 vCPUs (AMD EPYC, Intel Xeon).", "r²SCAN single points without a core hole and with each, in VASP, from a semilocal warm-up, 4 runs (168 to 169 atoms): 317 to 740 s each on 16 vCPUs (AMD EPYC).", "HSE06 single point without a core hole, in VASP, from a semilocal warm-up, 3 runs (168 to 169 atoms): 684 to 989 s each on 16 vCPUs (AMD EPYC, Intel Xeon).", "HSE06 single point with a core hole, in VASP, from a semilocal warm-up, 7 runs (168 to 169 atoms): 671 to 964 s each on 16 vCPUs (AMD EPYC, Intel Xeon).", "PBEsol single points without a core hole and with each, in VASP, from a semilocal warm-up, 4 runs (168 to 169 atoms): 148 to 309 s each on 16 vCPUs (AMD EPYC, Intel Xeon).", "PBEsol single point without a core hole, in VASP, from a semilocal warm-up (168 atoms): 168 s on 16 vCPUs (AMD EPYC)."]}